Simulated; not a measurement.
{"formula": "La2MnAgAs2O2", "space_group": "P-4m2", "property": "plasma frequency and Fermi velocity", "method": {"name": "r²SCAN", "program": "The DFT code and BoltzTraP2 26.3.1", "known_error": "In our tests on 28 metals, its plasma frequencies missed the measured ones by 13% in the median and were mostly too high, most of all in the magnets Fe and FeSn, at 1.7 and 2.6 times the measured."}, "notes": ["BoltzTraP2 interpolated the bands from 312 irreducible k-points. The sums over the Fermi surface are at 300 K, without spin–orbit coupling. The plasma frequency is Drude's, unscreened. All electrons are taken to have one mean free path λ, which isn't calculated. Correlations that make electrons heavier are left out.", "These are the figures of the magnetic order that is given, and can change much with that order.", "The remaining notes are on the crystal's structure and ground state.", "r²SCAN can give a metal moments that are too large, or that the real one lacks, and can choose the wrong order."], "structure": {"cell": {"a": 4.142, "c": 9.135}, "sites": [["La", "2g", 0, 0.5, 0.3696], ["Mn", "1a", 0, 0, 0], ["Ag", "1b", 0.5, 0.5, 0], ["As", "2g", 0, 0.5, 0.8268], ["O", "1c", 0.5, 0.5, 0.5], ["O", "1d", 0, 0, 0.5]], "relaxed_in": "r²SCAN", "starting_structure": "a calculated one from the Open Quantum Materials Database"}, "values": {"plasma_frequency_eV": 2.01, "rms_fermi_velocity_1e5_m_per_s": 3.32, "resistivity_times_mean_free_path_1e-16_ohm_m2": 44.2, "lowest_plasma_frequency_eV": 1.06, "highest_plasma_frequency_eV": 2.34, "resistivity_times_mean_free_path_along_best_axis_1e-16_ohm_m2": 33.1, "resistivity_times_mean_free_path_along_worst_axis_1e-16_ohm_m2": 132, "spin_polarisation_of_current_percent": 100}, "ground_state": {"method": "r²SCAN", "program": "dft", "energy_above_hull_meV_per_atom": 36, "magnetic_order": "ferromagnetic"}, "notes_on_the_results": {"notes": ["The plasma frequency is 2.34 eV in the ab plane and 1.06 along c, with a root mean square of 2.01.", "The resistivity times λ is 33.1 × 10⁻¹⁶ Ω m² in the ab plane and 132 along c, with a harmonic mean of 44.2.", "The mean plasma frequency is 2.01 eV for the majority spin and 0.01 eV for the minority spin, which add in squares. In these sums the two spins have 0.27 and 0.00 states per eV and atom. With one relaxation time, the current's spin polarisation is 100%, in favour of the majority spin."]}, "run_times": {"this_property": ["r²SCAN single point with band energies, 5 runs (8 atoms, 864 k-points, spin-polarised): from 27 s (bands at 126 k-points) to 52 s (bands at 320 k-points) on 16 vCPUs (AMD EPYC), summing to 3.1 min.", "BoltzTraP2, band interpolation and Boltzmann transport, 3 runs (8 atoms, 7 bands): from 3 s (60 irreducible k-points) to 4 s (312 irreducible k-points) on 4 vCPUs (AMD EPYC), summing to 11 s.", "Together these used 51 vCPU-minutes."]}}